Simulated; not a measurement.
{"formula": "Ca2RuPt3Ge4", "space_group": "P-4m2", "property": "relaxed structure and formation energy", "method": {"name": "r²SCAN", "program": "our DFT code", "known_error": "On alloys and other crystals with few anions or none in our tests, it missed measured formation enthalpies by 0.05 eV per atom and volumes by 1.5% on average. Its competing phases and elements may have used any of our builds. Put on one zero, their energies agreed within 0.13 meV per atom in nine of ten, but about one magnetic run in fifty ended in another state."}, "notes": ["A learned potential took the relaxation's first steps, and DFT finished it. No distortion of lower symmetry was looked for, except any that an order of spins or orbitals brings, so the crystal may be unstable against one.", "The values with spin–orbit coupling rest on a further run, with no atom moved. All the others leave it out. In our tests on six compounds, our DFT code and VASP differed by 0.01 eV per atom on average in the coupling's effect on the formation energy.", "The hull is built from a list of measured and predicted phases of these elements, in the same method. Most of those were relaxed by a learned potential and then loosely by DFT, which in a few left the potential's cell as it was.", "In our tests the cohesive energies of 22 transition metals missed by 0.4 eV per atom on average, and a compound carries its elements' errors in proportion.", "The states at the Fermi level are averaged over about 0.1 eV.", "A label such as Pt1 counts that element's sites, in the structure's order.", "The formation energy is relative to fcc Ca, hcp Ru, fcc Pt and diamond Ge.", "Our list of phases has no other structure of this formula, so none was compared."], "values": {"formation_energy_eV_per_atom": -0.798, "energy_above_hull_meV_per_atom": 0, "cohesive_energy_eV_per_atom": 5.1, "band_gap_eV": 0.0, "states_at_fermi_level_per_eV_per_atom": 0.38, "unenhanced_sommerfeld_coefficient_mJ_per_K2_per_mol_of_atoms": 0.9, "density_g_per_cm3": 9.54, "volume_Å3_per_atom": 18.41, "magnetic_order": "none", "formation_energy_with_spin_orbit_eV_per_atom": -0.785, "band_gap_with_spin_orbit_eV": 0.0, "states_at_fermi_level_with_spin_orbit_per_eV_per_atom": 0.39, "dimensions_of_bonding": 3, "is_polar": false, "nearest_neighbours_Å": {"Pt–Ge": 2.49, "Ru–Ge": 2.49, "Ca–Pt": 3.22}, "neighbours": {"Ca": "6 Pt (4 at 3.22 and 2 at 3.35 Å), 8 Ge (4 at 3.24 and 4 at 3.33 Å) and 2 Ru at 3.35 Å [1 more Ge at 3.92 Å]", "Ru": "4 Ge at 2.49 Å, 4 Pt at 2.98 Å and 4 Ca at 3.35 Å", "Pt1": "4 Ge at 2.49 Å, 4 Ru at 2.98 Å and 4 Ca at 3.35 Å", "Pt2": "5 Ge (1 at 2.49 and 4 at 2.51 Å) and 4 Ca at 3.22 Å", "Ge1 and Ge2": "4 Pt at 2.51 Å, 4 Ge at 2.98 Å and 4 Ca at 3.33 Å [distorted cuboctahedron]", "Ge3": "2 Ru at 2.49 Å, 3 Pt at 2.49 Å and 4 Ca at 3.24 Å"}, "lowest_mixture_of_other_formulas": [{"formula": "CaPt2Ge2", "space_group": "P2_1/c", "share_of_atoms": 0.5, "formation_energy_eV_per_atom": -0.848, "structure_is_from": "OQMD"}, {"formula": "CaRuPtGe2", "space_group": "I-4m2", "share_of_atoms": 0.5, "formation_energy_eV_per_atom": -0.736, "structure_is_from": "Alexandria"}], "energy_above_that_mixture_meV_per_atom": -7}, "structure": {"cell": {"a": 4.215, "c": 10.36}, "sites": [["Ca", "2g", 0, 0.5, 0.2508], ["Ru", "1a", 0, 0, 0], ["Pt", "1b", 0.5, 0.5, 0], ["Pt", "2g", 0, 0.5, 0.632], ["Ge", "1c", 0.5, 0.5, 0.5], ["Ge", "1d", 0, 0, 0.5], ["Ge", "2g", 0, 0.5, 0.8728]], "relaxed_in": "r²SCAN", "before_relaxation": {"source": "a calculated one from the Alexandria database", "space_group": "P-4m2", "cell": {"a": 4.234, "c": 10.531}, "sites": [["Ca", "2g", 0, 0.5, 0.2494], ["Ru", "1a", 0, 0, 0], ["Pt", "1b", 0.5, 0.5, 0], ["Pt", "2g", 0, 0.5, 0.6345], ["Ge", "1c", 0.5, 0.5, 0.5], ["Ge", "1d", 0, 0, 0.5], ["Ge", "2g", 0, 0.5, 0.8723]]}}, "notes_on_the_results": {"notes": ["The relaxed crystal is itself among the listed phases, one from Alexandria.", "No lower state came from starting with parallel or opposed spins."]}, "run_times": {"relaxation_and_ground_state": ["The learned potential PET-MAD, first guess at the structure, which DFT may not use (10 atoms): 12 s on 4 vCPUs (Intel Xeon).", "Our DFT code, r²SCAN single point, 8 runs (10 atoms): from 12 s (196 k-points, light settings) to 29 s (486 k-points) on 4 vCPUs (AMD EPYC), summing to 2.8 min.", "Our DFT code, r²SCAN single point, 3 runs (20 atoms, spin-polarised, light settings): from 15 s (98 k-points) to 29 s (128 k-points) on 16 vCPUs (AMD EPYC), summing to 63 s.", "Our DFT code, r²SCAN relaxation (10 atoms, 196 k-points, 5 steps): 22 s on 4 vCPUs (AMD EPYC).", "Our DFT code, r²SCAN single point with band energies (10 atoms, 256 k-points, bands at 126 k-points): 16 s on 16 vCPUs (AMD EPYC).", "Our DFT code, r²SCAN single point with density of states (10 atoms, 147 k-points, 1,176-point k-mesh for the density of states): 39 s on 4 vCPUs (AMD EPYC).", "Our DFT code, r²SCAN+SOC single point with density of states (10 atoms, 147 k-points, 1,176-point k-mesh for the density of states): 42 s on 16 vCPUs (AMD EPYC).", "Together these used 48 vCPU-minutes."]}}